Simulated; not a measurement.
{"formula": "RbScCr2O8", "space_group": "C2/m", "property": "Seebeck coefficient against doping and temperature", "of": {"carriers": "holes"}, "method": {"name": "Boltzmann equation at a constant relaxation time, on HSE06's bands with spin–orbit coupling, as our own script fitted them to its levels and r²SCAN's", "program": "The DFT code and BoltzTraP2 26.3.1", "known_error": "In our only tests with gaps over 1 eV in r²SCAN, on three oxides and TiCoSb, whose gaps reach 2.2 eV, it fell short of all 14 measured coefficients, typically by a third. Our checks add no k-points between the lines that a note describes, so a value can occasionally be off by several times what they show, above all where many bands cross near an edge, as in a supercell."}, "notes": ["Each mass is that of one parabolic band with as many holes and the same conductivity or Seebeck coefficient.", "The values without an axis are for grains of all orientations side by side. In so low a symmetry the axes are the conductivity's principal ones, which are found anew at each doping and temperature.", "While one sign of carrier conducts, the coefficient depends on how the relaxation time changes with energy, and not on its length. The second set of values has scattering in proportion to the density of states, which in doped crystals missed measurements by more, nearly always falling short, and sometimes had the wrong sign.", "Doping only moves the Fermi level in the static crystal's bands, which is crude at 10²¹ per cm³. Phonon drag and polarons are left out, and whether the crystal can be so doped or so heated isn't calculated.", "The remaining notes are on the crystal's structure and ground state.", "In a chromate or an alkali metal's vanadate, the gap in r²SCAN can be too wide, as four were by 15 to 23% in our tests."], "caution": "Some of these results are doubtful; see the notes after them.", "structure": {"cell": {"a": 9.052, "b": 5.607, "c": 8.099, "beta": 94.37}, "sites": [["Rb", "2a", 0, 0, 0], ["Sc", "2c", 0, 0, 0.5], ["Cr", "4i", 0.3697, 0, 0.7087], ["O", "4i", 0.225, 0, 0.5742], ["O", "4i", 0.3201, 0, 0.8938], ["O", "8j", 0.0299, 0.2576, 0.3187]], "relaxed_in": "r²SCAN", "starting_structure": "a calculated one from the Materials Cloud three-dimensional crystals database, as copied in the data set Massive Atomic Diversity"}, "values": {"net_doping_per_cm3": [1e+18, 1e+19, 1e+20, 1e+21], "seebeck_coefficient_microvolt_per_K": {"300 K": [681, 482, 285, 102], "600 K": [752, 554, 356, 163], "900 K": [793, 595, 396, 201]}, "seebeck_coefficient_with_scattering_by_density_of_states_microvolt_per_K": {"300 K": [655, 457, 261, 71], "600 K": [714, 516, 317, 120], "900 K": [752, 553, 355, 157]}, "seebeck_coefficient_by_axis_microvolt_per_K": {"best conducting": {"300 K": [682, 484, 287, 103], "600 K": [753, 554, 356, 163], "900 K": [791, 592, 394, 198]}, "second": {"300 K": [678, 480, 282, 95], "600 K": [745, 547, 349, 156], "900 K": [792, 594, 396, 202]}, "third": {"300 K": [667, 469, 273, 119], "600 K": [767, 569, 372, 188], "900 K": [826, 627, 430, 238]}}, "conductivity_over_relaxation_time_1e18_per_ohm_m_s": {"300 K": [0.0081, 0.081, 0.8, 7.4], "600 K": [0.0068, 0.068, 0.67, 6.1], "900 K": [0.0052, 0.052, 0.51, 4.7]}, "conductivity_over_relaxation_time_by_axis_1e18_per_ohm_m_s": {"best conducting": {"300 K": [0.018, 0.18, 1.8, 17], "600 K": [0.015, 0.15, 1.5, 14], "900 K": [0.012, 0.12, 1.1, 10]}, "second": {"300 K": [0.0051, 0.051, 0.5, 4.6], "600 K": [0.0041, 0.041, 0.4, 3.6], "900 K": [0.0031, 0.031, 0.3, 2.7]}, "third": {"300 K": [0.0013, 0.013, 0.12, 1.0], "600 K": [0.0011, 0.011, 0.11, 1.0], "900 K": [0.00092, 0.0092, 0.092, 0.87]}}, "fermi_level_below_the_valence_band_top_eV": {"300 K": [-0.15, -0.09, -0.02, 0.07], "600 K": [-0.34, -0.22, -0.1, 0.04], "900 K": [-0.57, -0.39, -0.21, -0.02]}, "conductivity_mass_in_electron_masses": {"300 K": [3.5, 3.5, 3.5, 3.8], "600 K": [4.2, 4.2, 4.2, 4.6], "900 K": [5.4, 5.4, 5.5, 6.0]}, "seebeck_mass_in_electron_masses": {"300 K": [4.3, 4.3, 4.2, 3.7], "600 K": [3.7, 3.7, 3.7, 3.5], "900 K": [3.4, 3.4, 3.4, 3.2]}, "highest_power_factor_over_relaxation_time_1e10_W_per_m_K2_s": {"300 K": 9.1, "600 K": 16, "900 K": 19}, "doping_at_that_power_factor_per_cm3": {"300 K": 4e+20, "600 K": 9e+20, "900 K": 1e+21}, "seebeck_coefficient_at_that_power_factor_microvolt_per_K": {"300 K": 164, "600 K": 176, "900 K": 201}, "gap_of_these_bands_eV": 3.8}, "ground_state": {"method": "r²SCAN", "program": "dft", "energy_above_hull_meV_per_atom": 0, "magnetic_order": "none"}, "notes_on_the_results": {"notes": ["The bands are r²SCAN's, corrected by a fit to HSE06's own levels at 49 k-points. Near the edges the fit misses a point that is left out of it by about 3 meV, on average.", "The bands have a gap of 3.80 eV, against a gap of 2.71 eV in r²SCAN with spin–orbit coupling.", "Within 0.3 eV of their top, the valence bands have maxima at the zone-boundary point k = (0, 0, 0.5) (one valley) and at Γ (one valley, 0.13 eV lower). Here k is in the reciprocal axes of the conventional cell. Valleys with a barrier of under 15 meV between them count as one. Where two bands cross, the interpolation can make the crossing look like a valley.", "The sums count the calculated bands' states within 1.2 eV of the band edges, with BoltzTraP2's limit on the Fermi function's argument (fd._FD_XMAX) set to 60. For the second set, our script finds the mean squared velocity at each energy in bins of 0.005 meV, on up to eight randomly shifted k-meshes.", "BoltzTraP2 interpolated the bands from 353 k-points that symmetry leaves distinct, and misses further points near the edges by about 1 meV. The crystal's lattice planes lie up to 8.1 Å apart, so each k-point near a band edge was put on a line of 12 across the zone, at right angles to those planes. As a check, the sums were repeated with lines of half as many, and with a Fourier series that is smoother from one line to the next, each time with other random shifts. That changes the given tables of Seebeck coefficients and conductivities by 1% or less, with a coefficient's size taken as at least 86 μV/K and at most 500.", "The highest power factor is sought among the dopings of 10¹⁷ to 10²¹ per cm³ that give the coefficient the carriers' own sign, and leave the Fermi level within 0.5 eV of the gap. At 900 K it is still rising at one of those limits."]}, "run_times": {"this_property": ["r²SCAN+SOC single point with band energies, 4 runs (12 atoms, 48 k-points): from 9 s (bands at 15 k-points) to 17 s (bands at 69 k-points) on 16 vCPUs (AMD EPYC), summing to 46 s.", "Gaussian-process model of a hybrid's correction to the bands, 3 runs: 1 to 2 s each on 4 vCPUs (AMD EPYC), summing to 5 s.", "HSE06+SOC single point with band energies, 2 runs (12 atoms, 18 k-points, light settings): 69 s (bands at 18 k-points) and 73 s (bands at 23 k-points) on 16 vCPUs (AMD EPYC).", "r²SCAN+SOC single point with band energies, 2 runs (12 atoms, 48 k-points, bands at 122 k-points): 44 s to 2.6 min each on 16 vCPUs (Intel Xeon).", "BoltzTraP2, band interpolation and Boltzmann transport, 3 runs (12 atoms, 10 bands): from 16 s (181 irreducible k-points) to 23 s (353 irreducible k-points) on 4 vCPUs (AMD EPYC), summing to 57 s.", "BoltzTraP2, band interpolation and search for valleys (12 atoms, 10 bands, 115 irreducible k-points): 3 s on 4 vCPUs (AMD EPYC).", "Together these used 1.8 vCPU-hours."]}}